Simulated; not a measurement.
{"formula": "TaW", "space_group": "Pm-3m", "property": "surface energy and work function", "of": {"face": "(1 1 1)", "terminations": ["W, with Ta at 0.93 Å beneath it as cut", "Ta, with W at 0.93 Å beneath it as cut"]}, "method": {"name": "r²SCAN on a slab", "program": "dft", "known_error": "In our r²SCAN tests, work functions were 0.2 eV too low on average and up to 0.7 (37 faces of 16 crystals), and five elements' mean surface energies within 21% of measurement; compounds' are untested."}, "notes": ["The surface stress is rough: in our test on one face of a metal, it went from 0.8 to 1.9 N/m with the mesh and the thickness.", "The cut breaks 33.3 Ta–W (2.79 Å), 16.6 Ta–Ta (3.23 Å) and 16.6 W–W (3.23 Å) bonds per nm², for the two new faces together.", "The slab's two sides differ, so its energy and stress are their means, and any pair of numbers is in the order of the terminations.", "The slab is bare and stoichiometric. A learned potential (PET-OMat) chose its cut and starting positions, from which r²SCAN relaxed it, with its middle held. A reconstruction may have been missed, and no other thickness was tried.", "The values leave out spin–orbit coupling."], "values": {"mean_surface_energy_J_per_m2": 3.53, "work_function_eV": [4.06, 3.81], "mean_tensile_surface_stress_averaged_over_directions_N_per_m": 1.5, "outer_atoms_move_out_from_slab_middle_A": [{"W": -0.28}, {"Ta": -0.24}]}, "structure": {"cell": {"a": 3.227}, "sites": [["Ta", "1a", 0, 0, 0], ["W", "1b", 0.5, 0.5, 0.5]], "relaxed_in": "r²SCAN", "starting_structure": "a calculated one from the Open Quantum Materials Database", "slab": {"atoms": 16, "thickness_A": 14.9, "surface_cell": {"a": 4.56, "b": 4.56, "gamma": 60.0}}}, "ground_state": {"method": "r²SCAN", "program": "dft", "energy_above_hull_meV_per_atom": 9, "magnetic_order": "none"}, "notes_on_the_results": {"notes": ["Another cut of this face gives 3.48 J/m².", "The remaining notes are on the crystal's structure and ground state.", "The crystal lies 9 meV per atom above another structure of this formula, one from OQMD in space group Imma."]}, "run_times": {"this_property": ["The learned potential PET-OMat, first guess at the structure, which DFT may not use (2 atoms): 10 s on 4 vCPUs (AMD EPYC).", "The learned potential PET-OMat, screening and relaxations of candidate slabs, 3 runs (at most 112 atoms): from 26 s (1 face) to 49 s (7 faces) on 16 vCPUs (AMD EPYC), summing to 1.7 min.", "r²SCAN relaxation in a fixed cell, 5 runs (cell with vacuum): from 15 s (10 atoms, 144 k-points, 5 steps) to 34 s (32 atoms, 40 k-points, 5 steps) on 16 vCPUs (AMD EPYC), summing to 1.9 min.", "r²SCAN single point, 3 runs (cell with vacuum): from 19 s (14 atoms, 204 k-points) to 43 s (32 atoms, 84 k-points) on 16 vCPUs (AMD EPYC), summing to 90 s.", "r²SCAN single point, 7 runs: from 12 s (2 atoms, 6,069 k-points) to 49 s (4 atoms, 2,940 k-points) on 4 vCPUs (AMD EPYC), summing to 3.5 min.", "Together these used 96 vCPU-minutes.", "These runs were for 5 cuts of its faces together."]}}